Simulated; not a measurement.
{"fragment": "Ti(HF)N", "formula": "TiHNF", "face": "TiN(100)", "about": "Part of a network of reactions for the thermal atomic layer deposition of TiN on itself. The slab was cut from the crystal at rev-vdW-DF2's lattice (a = 4.230 Å), and is 6.4 Å thick, with its lowest 50% of atoms held and N and Ti outermost. In rev-vdW-DF2 it had the lowest surface energy of 6 endings with the film's own formula, of 6 low-index faces that aren't polar, each in its smallest cell. In rev-vdW-DF2's tests of this slab with Cl, CO and an adatom, a finer k-mesh than the energies' moved an energy of adsorption by up to 0.03 eV (1.4%), a wider cell (where the site was the same) by 0.010 eV (0.5%), and more held layers by 0.12 eV (6.2%), where the percentages are of those energies' mean size. Its low work function can bring the program's warning of density in the vacuum, but 7.5 Å more vacuum moved the energies of NH₃, NH₂ and Br by under 0.001 eV (0.1% of their binding). Vibrations are taken on a rigid slab, so by the reduced mass the stretch of a bond to one of its N, other than H's, can be a quarter or more too low.", "method": "Plane-wave PAW DFT. rev-vdW-DF2 made the structures and vibrations, from starts that learned potentials proposed, and r²SCAN+rVV10, optB88-vdW and RPBE are single points on those structures. optB88-vdW is close kin to rev-vdW-DF2, so their agreement shows little, and RPBE has no dispersion, so it binds large fragments too weakly. A star marks what is adsorbed. Each fragment is alone in its cell on a clean face, where a film that grows is crowded and rough. Energies are electronic, with no zero-point energy unless they say so. The slab is Ti48N48, with its lowest 48 atoms held, in a cell of 1.07 nm² by 22.5 Å, with a dipole correction. Its k-mesh is 2×2 shifted for structures and 3×3 for energies, which are extrapolated from a Gaussian smearing of 0.2 eV. Each energy had a search for lower electronic states. rev-vdW-DF2's also tested for a magnet, and the other methods have spin only where it found one. Free molecules and solids were relaxed in rev-vdW-DF2 too, in cells and meshes of their own, and each method has one cutoff for them and the slab. Atoms count as bonded within 1.22 times the sum of their covalent radii plus 0.1 Å, and hollows of different stacking aren't told apart. Wavenumbers are with the slab held still, so by the reduced mass the stretch of a bond to one of its atoms is too low, by up to about half where that atom is much the lighter.", "search": "The learned potential PET-MAD relaxed 112 starts, which were made by docking it at random sites. Another learned potential relaxed 144 more starts. DFT relaxed 4 of the proposed structures.", "known_errors": ["Against 9 binding energies of H, O and small molecules on Ru, Rh and Ir, derived from measurements, the mean absolute error was 0.33 eV (29% of the mean size) in rev-vdW-DF2, 0.49 (43%) in r²SCAN+rVV10, 0.33 (29%) in optB88-vdW and 0.29 (25%) in RPBE. In rev-vdW-DF2, all of them were too strong. RPBE's error is mostly that of NH₃ and two alkanes, which it binds too weakly or not at all. In rev-vdW-DF2, 7 differences between them of over 0.2 eV (0.61 on average) were 25% off, and 100% had the right sign. So rev-vdW-DF2 missed our pass mark (0.2 eV and 25%, with differences under 50% off and 85% right in sign). Trends between faces are barely tested. No measured case had a halogen, a precursor or a large ligand, or was on Mo or a compound.", "In all 26 whole reactions that were checked against tabulated enthalpies (of metal halides, carbonyls and RuO₄), all four methods put the way from the gaseous precursor to the film too far uphill, by a mean 1.6 to 1.9 eV a molecule (47% to 57% of the mean size). Their spread doesn't show this error, and how it's shared among the steps is unknown.", "A random 75 early fragments were searched again, about three times as hard and from another seed. In rev-vdW-DF2 that found a state over 0.1 eV lower (3% of a mean formation energy) in 6 of them, by at most 0.8 eV. The larger ones among them had had about 50 to 65 starts on PET-MAD, where later ones have 112."], "first_starts_that_became_something_else_on_PET-MAD": {"TiNF* + H*": 82, "Ti(NH)F*": 23, "TiHNF*": 4}, "outcome": "No minimum was found in which it stays whole. In rev-vdW-DF2 the lowest of its starts relaxed to TiHNF*.", "run_times": ["a search for a fragment's poses with the learned potential PET-MAD (100 atoms): 724 s on 16 vCPUs (Intel Xeon).", "relaxations with a learned potential, and not DFT (100 atoms): 29 s on one shared H100.", "rev-vdW-DF2 relaxation of a slab, 5 runs (96 to 100 atoms): 72 to 467 s each on 16 vCPUs (AMD EPYC, Intel Xeon).", "rev-vdW-DF2 single point on a slab, with a search for lower electronic states, 2 runs (96 atoms): 50 to 317 s each on 16 vCPUs (AMD EPYC, Intel Xeon).", "r²SCAN+rVV10 single point on a slab, with a search for lower electronic states (96 atoms): 131 s on 16 vCPUs (AMD EPYC).", "optB88-vdW single point on a slab, with a search for lower electronic states (96 atoms): 105 s on 16 vCPUs (Intel Xeon).", "RPBE single point on a slab, with a search for lower electronic states (96 atoms): 47 s on 16 vCPUs (Intel Xeon)."]}